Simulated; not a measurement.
{"formula": "LiRaFeF6", "space_group": "P312", "property": "orbital make-up of the electronic states", "method": {"name": "r²SCAN+U (U = 2.5 eV on Fe), with Löwdin's projections of the states", "program": "our DFT code", "known_error": "In our tests on eleven compounds of Cr to Ni, VASP's U, which acts on other orbitals than our DFT code's, gave the d states 1 to 9 points more of the valence edge, in one made the lowest empty state another band's, and moved the d states' centre up by up to 0.4 eV and the anion's p down by up to 0.6 in the five where those were compared, while another choice of orbitals often changes a share by 10 to 60% of itself."}, "notes": ["Our DFT code projects the states on free atoms' orbitals, made orthogonal by Löwdin's method, and our own script averages over energy, so counts and shares are approximate.", "A shell's centre is the mean energy of the middle 80% of its filled states, over all its element's atoms, and its marks are the means around their 10% and 90% points. Its count includes its share of the bonds, so a formally empty shell has one too.", "What a shell has below the lowest energy that is counted, as in the 2s bands of N, O and F, is left out, so its count can be short.", "Energies are from the valence-band top, and states are counted down to −12 eV. A shell may have gaps between its marks, so its centre is a mean and needn't be a level. Weight in a distant band can pull a mark far out, and the centre too.", "The U lowers the filled states of the shell that it acts on and raises the empty ones, so these figures depend on its size.", "The shares of the highest filled and the lowest empty state are means over any states that are degenerate with them. Those within 0.3 eV can differ, since a flatter band nearby can outweigh that state.", "The rest of the states lies in shells that aren't named, such as most elements' outer s, or in no orbital, as between the atoms. Most metals' empty p shells aren't projected on, so their neighbours' counts and shares take in part of that weight.", "The empty d shell of Ra is projected on for the shares, and not for the counts.", "The d shell of Ra is wide enough to take in part of the neighbours' states, so its weight in the filled states can be too high.", "The values leave out spin–orbit coupling.", "The remaining notes are on the crystal's structure and ground state.", "Nearly all the compounds of Ra from which the hull is built are copies of like elements' compounds, so a missing competing phase is likelier than usual.", "In our tests on five chlorides and bromides, the gap in r²SCAN with a U was up to 1.5 eV too narrow. We have tested no fluoride, whose gap may be several eV too narrow.", "r²SCAN+U can choose the wrong magnetic order, or give one to a crystal that really has none."], "caution": "The crystal's structure or ground state is in some doubt; see the notes after the results.", "structure": {"cell": {"a": 5.296, "c": 5.701}, "sites": [["Li", "1a", 0, 0, 0], ["Ra", "1d", "1/3", "2/3", 0.5], ["Fe", "1e", "2/3", "1/3", 0], ["F", "6l", 0.3456, 0.0627, 0.1975]], "relaxed_in": "r²SCAN+U (U = 2.5 eV on Fe)", "starting_structure": "a guess, made by putting other elements into another crystal's structure, with its cell estimated from like compounds, by learned potentials and a fit to DFT's volumes"}, "values": {"filled_shells": {"Fe 3d": {"electrons_per_atom": 5.5, "centre_eV": -4.93, "lower_mark_eV": -5.9, "upper_mark_eV": -1.1}, "F 2p": {"electrons_per_atom": 5.8, "centre_eV": -1.99, "lower_mark_eV": -3.7, "upper_mark_eV": -0.9}}, "shares_within_0.3_eV_of_the_valence_band_top_percent": {"F 2p": 73, "Fe 3d": 24, "Ra 6d": 1, "the rest": 3}, "shares_within_0.3_eV_of_the_conduction_band_bottom_percent": {"Fe 3d": 92, "F 2p": 7, "the rest": 1}, "shares_of_the_highest_filled_state_percent": {"F 2p": 74, "Fe 3d": 23, "the rest": 3}, "shares_of_the_lowest_empty_state_percent": {"Fe 3d": 92, "F 2p": 7, "the rest": 1}}, "ground_state": {"method": "r²SCAN+U", "program": "our DFT code", "energy_above_hull_meV_per_atom": 26, "magnetic_order": "antiferromagnetic", "kind_of_order_is_decided_in_this_method": false}, "notes_on_the_results": {"notes": ["The remaining notes are on the crystal's structure and ground state.", "The magnetic order is undecided, since the lowest states are too close to rank with confidence."]}, "run_times": {"this_property": ["Our DFT code, r²SCAN+U single point with density of states, 2 runs (18 atoms, 75 k-points, 660-point k-mesh for the density of states, spin-polarised): 5.2 to 5.5 min each on 16 vCPUs (Intel Xeon).", "Of these, the runs added for the analysis of the shells (methods run: r²SCAN+U) used 84 vCPU-minutes.", "Of these, the runs added for the analysis of the band edges (methods run: r²SCAN+U) used 87 vCPU-minutes.", "A calculation may also rest on runs that weren't added for it."]}}